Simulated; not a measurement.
{"property": "hyperfine couplings of a paramagnetic defect, as ESR and ENDOR would see them", "host": "monoclinic ZrO₂", "formula": "ZrO2", "defect": "Tc on a site of Zr", "symbol": "Tc_Zr", "charge": -3, "spin_S": "1", "method": "Every coupling is calculated by DFT, and not measured, in the plane-wave PAW program VASP 6.6.1 (a patched build), with the tensors as in Szász, Hornos, Marsman and Gali (Phys. Rev. B 88, 075202). Each is under its method's name: the screened hybrid HSE06; DD-PBE0, an unscreened hybrid with a share of 1/ε∞ = 0.206 of exact exchange (with ε∞ from r²SCAN in our DFT code); the meta-GGA r²SCAN; or the GGA PBEsol. With less exact exchange a trapped carrier tends to spread further. The cell has 144 sites, on r²SCAN's lattice from our DFT code, with the Γ point alone, a cutoff of 400 eV and the PAW files O, Tc_sv_GW and Zr_sv_GW. The starting structure and the spin came from an earlier search over sites, shapes and spins, in r²SCAN and HSE06 in our DFT code. HSE06 relaxed it at that spin, aiming at forces under 0.05 eV/Å. Each method was then made self-consistent at that one structure and spin, from HSE06's orbitals. The contact term includes VASP's perturbative term for the core's polarisation at O and Tc, which VASP finds with a GGA's potential in every method. It leaves out the frozen core's polarisation at Zr. No zero-field splitting is given, since this method can't give one for spins on heavier atoms or on separate anions. The calculation is scalar-relativistic, with no spin–orbit coupling, and so has no g shift and no orbital term. It has no vibrations either. Nuclear spins, moments and abundances are from EasySpin's table, after Stone (IAEA INDC(NDS)-0658 and 0650).", "lab_check": "For transition-metal guests' own nuclei, the method missed its check against 28 measured couplings: HSE06's median error in a coupling's size was 39%, with 8 within 30%. DD-PBE0's was 39%, r²SCAN's 51% and PBEsol's 48%. Even the 16 d³ and d⁵ ions of V to Fe, which have little orbital moment, were all too small in size in HSE06, by 30 to 57%. The 5 d⁷ and d⁸ ions of Co, Ni and Cu, whose orbital term is left out, were all too large, by 15 to 216%. For nuclei other than transition-metal guests' own, the method passed its check against 73 measured couplings of 45 centres: HSE06's median error in a coupling's size was 7%, with 65 within 30%. DD-PBE0's was 7%, r²SCAN's 10% and PBEsol's 19%. HSE06's median error in 16 measured quadrupole couplings' sizes was 8%, and 58 of 71 centres had the point group of their source's model. Signs weren't checked, and many of the measured values were read from abstracts or from others' tables. Another 8 measured centres have no finished calculation.", "known_error": "In tests in HSE06 on a few centres, the largest coupling of the atom with the most spin changed by up to 7% in a cell twice as large (5 centres, in SiC, AlN, Si₃N₄ and HfO₂), by up to 3% with a higher cutoff and finer grids (9 centres), and by under 1% when relaxed further (10). In the first two of those tests, weaker couplings changed by up to 11% and 6%. All of those were at the Γ point. For five more centres in smaller cells of InGaZnO₄, In₂O₃ and ZnO, three of them at a mean-value point, the higher cutoff and finer grids changed none by over 4%. In narrower gaps the spin reaches further, and the errors are larger: for Se⁺ in Si, in PBEsol, 512 sites on a mesh changed the nearest Si's coupling by about 20%, and a weaker one by over a factor of two. Each PAW file was tested on a few small radicals or free ions, against all-electron X2C in PySCF in the same functional, with the coupling's operator by our own code. Each isotope below has VASP's error in a for the worst test with s-like spin, and for the worst with pure p or d spin, whose a comes from polarisation alone, where there was such a test. Those errors are percentages of the all-electron HSE06 value, and a positive one lies on the side away from zero. With p or d spin, much of r²SCAN's and PBEsol's difference from HSE06 in a is this error in the core's treatment, so b and the atoms' spins compare the functionals more fairly. The field gradients weren't tested in that way. Quadrupole couplings of B, Zn, Ga, Ge and In may be somewhat off. Searching 47 defects again, with three times the random moves, found a state that was over 0.1 eV lower at 5 of their 154 stable charges (3%), all in oxides.", "definitions": "Couplings are for H = S·A·I, with the state's whole spin S, and include the sign of the isotope's magnetic moment. The isotropic part a is the contact term. The axial part b is half of the dipolar principal value of largest size, so an axial tensor has a + 2b along its axis and a − b across it. At g = 2, 28.0 MHz splits a line by 1 mT. Vzz is the electric field gradient's principal value of largest size, and η is |Vxx − Vyy|/|Vzz|. In the methods other than HSE06, b and Vzz are from the principal values whose axes lie nearest to HSE06's. An atom's spin is the net spin, in electrons, of all the space that is nearer to it than to any other atom, so a vacancy's is shared among its neighbours. The parts by angular momentum are those within its PAW sphere, which misses much of a diffuse orbital and can take in some of a neighbour's. Places are in Å from the defect's middle. They and the axes are in the Cartesian frame of the primitive cell below. A small v is a vacancy.", "notes": ["In the search this charge was never the lowest, at any Fermi level in the gap, so it would be seen only out of equilibrium, as after light or irradiation.", "Another state, with S = 0, was relaxed too, and in HSE06 lies 0.03 eV above this one, which is too close to tell which is the ground state.", "Spin lies in the d shell of Tc. Except in high-spin d⁵ and octahedral d³, the missing orbital term can change its couplings by up to a factor of three, or even their sign.", "A small a of Zr is rough, and wasn't used in finding the point group. The couplings were calculated with VASP's fine grid doubled. "], "structure_in_HSE06": {"in_words": "One Tc lies 0.87 Å from a 7-fold site of Zr, with 4 O at 1.98 to 2.13 Å and 2 Zr at 2.71 to 2.75 Å.", "atoms_as_element_x_y_z_spin": ["Tc 0.00 0.00 0.00 1.87", "O -1.55 -0.65 1.04 0.10", "O -0.94 0.16 -1.79 0.05", "O 1.77 -0.36 -1.02 0.06", "O 0.96 -0.26 1.88 0.03", "Zr 1.98 -1.75 0.59 -0.09", "Zr 0.28 -1.34 -2.39 -0.08", "O -2.01 2.02 -0.18 0.01", "O 1.08 2.52 -1.13 0.04"]}, "spin_on_all_atoms_by_element": {"HSE06": {"O": 0.28, "Tc": 1.87, "Zr": -0.15}, "DD-PBE0": {"O": 0.29, "Tc": 1.84, "Zr": -0.13}, "r²SCAN": {"O": 0.31, "Tc": 1.81, "Zr": -0.12}, "PBEsol": {"O": 0.37, "Tc": 1.67, "Zr": -0.04}}, "isotopes": {"⁹⁹Tc": {"I": "9/2", "γ/2π_MHz/T": 9.629, "Q_barn": -0.129, "natural_abundance_percent": 0.0, "tests_on_radicals": {"with pure d spin": {"all_electron_a_in_HSE06_MHz": -621, "VASP's_error_percent": {"HSE06": 1, "r²SCAN": 2, "PBEsol": 0}}}}, "¹⁷O": {"I": "5/2", "γ/2π_MHz/T": -5.774, "Q_barn": -0.0256, "natural_abundance_percent": 0.038, "tests_on_radicals": {"with s-like spin": {"all_electron_a_in_HSE06_MHz": -275, "VASP's_error_percent": {"HSE06": 3, "r²SCAN": 15, "PBEsol": 6}}, "with pure p spin": {"all_electron_a_in_HSE06_MHz": -58.8, "VASP's_error_percent": {"HSE06": 5, "r²SCAN": 69, "PBEsol": 19}}, "VASP's_error_in_b_in_HSE06_percent": 2}}, "⁹¹Zr": {"I": "5/2", "γ/2π_MHz/T": -3.975, "Q_barn": -0.176, "natural_abundance_percent": 11.22, "tests_on_radicals": {"with pure d spin": {"all_electron_a_in_HSE06_MHz": 241, "VASP's_error_percent": {"HSE06": 16, "r²SCAN": 58}}, "with s-like spin": {"all_electron_a_in_HSE06_MHz": -255, "VASP's_error_percent": {"HSE06": -12, "r²SCAN": -9, "PBEsol": -10}}, "VASP's_error_in_b_in_HSE06_percent": 0}}}, "about_the_shells": "No symmetry was imposed on the runs. The approximate point group has those of the crystal's operations that keep the nearby atoms within 0.07 Å (0.2 Å in a flexible network, if its bonds match), and the main spins and their couplings within 15%, in HSE06 or on a mesh if one was run. Spins and tensors are averaged over it, since the supercell and its k-point often have less symmetry than the defect. Where they split like nuclei by more than that, the group found is too low. A shell is the nuclei of one element that lie about as far from the defect's middle and whose principal values match within about 5% of the largest, by symmetry or by chance. Its values are their mean, and its place, neighbours and axis are those of one of them. Only the defect's own atoms, those with the most spin and the most strongly coupled are given, and none that lies nearly as close to the defect's image in the next cell. The values are for one frozen structure, whose spin can be gathered on fewer atoms than ESR finds. A real centre that hops or tunnels between like distortions shows their average, and one on another of the host's sites may differ.", "approximate_point_group": "C1", "shells": [{"nucleus": "⁹⁹Tc", "count": 1, "role": "the defect's own and the one with the most spin in HSE06", "place_Å": "0.00 0.00 0.00", "neighbours": "4 O at 1.98 to 2.13 Å and 2 Zr at 2.71 to 2.75 Å", "spin_on_each_atom": {"HSE06": 1.869, "DD-PBE0": 1.842, "r²SCAN": 1.813, "PBEsol": 1.667}, "spin_in_its_sphere_in_HSE06": {"s": 0.01, "p": 0.003, "d": 1.686}, "isotropic_a_MHz": {"HSE06": -305, "DD-PBE0": -300, "r²SCAN": -315, "PBEsol": -154}, "core's_part_of_a_in_HSE06_MHz": -81.1, "axial_b_MHz": {"HSE06": 66.5, "DD-PBE0": 66.9, "r²SCAN": 58.0, "PBEsol": 68.4}, "principal_values_in_HSE06_MHz": [-383, -360, -172], "axis_of_b_in_HSE06": "0.67 0.65 -0.36", "quadrupole_coupling_eQVzz/h_MHz": {"HSE06": -27.2, "DD-PBE0": -26.6, "r²SCAN": -25.5, "PBEsol": -23.8}, "η_in_HSE06": 0.36}, {"nucleus": "¹⁷O", "count": 1, "place_Å": "1.08 2.52 -1.13", "from_the_nearest_atom_with_the_most_spin_Å": 2.96, "neighbours": "3 Zr at 2.06 to 2.16 Å", "spin_on_each_atom": {"HSE06": 0.037, "DD-PBE0": 0.037, "r²SCAN": 0.038, "PBEsol": 0.043}, "spin_in_its_sphere_in_HSE06": {"s": 0.003, "p": 0.017}, "isotropic_a_MHz": {"HSE06": -12.3, "DD-PBE0": -12.5, "r²SCAN": -13.9, "PBEsol": -13.1}, "core's_part_of_a_in_HSE06_MHz": 1.31, "axial_b_MHz": {"HSE06": -2.03, "DD-PBE0": -2.07, "r²SCAN": -2.23, "PBEsol": -2.26}, "principal_values_in_HSE06_MHz": [-16.4, -10.3, -10.3], "axis_of_b_in_HSE06": "0.33 0.88 -0.34", "quadrupole_coupling_eQVzz/h_MHz": {"HSE06": -0.45, "DD-PBE0": -0.47, "r²SCAN": -0.58, "PBEsol": -0.6}, "η_in_HSE06": 0.18}, {"nucleus": "¹⁷O", "count": 1, "place_Å": "-0.94 0.16 -1.79", "from_the_nearest_atom_with_the_most_spin_Å": 2.03, "neighbours": "2 Zr at 2.02 to 2.04 Å and 1 Tc at 2.03 Å", "spin_on_each_atom": {"HSE06": 0.048, "DD-PBE0": 0.05, "r²SCAN": 0.051, "PBEsol": 0.06}, "spin_in_its_sphere_in_HSE06": {"p": 0.023}, "isotropic_a_MHz": {"HSE06": -0.67, "DD-PBE0": -0.62, "r²SCAN": -2.97, "PBEsol": 0.15}, "core's_part_of_a_in_HSE06_MHz": 2.15, "axial_b_MHz": {"HSE06": -3.79, "DD-PBE0": -3.83, "r²SCAN": -3.88, "PBEsol": -4.12}, "principal_values_in_HSE06_MHz": [-8.24, 4.21, 2.02], "axis_of_b_in_HSE06": "0.73 0.63 -0.28", "quadrupole_coupling_eQVzz/h_MHz": {"HSE06": -1.66, "DD-PBE0": -1.66, "r²SCAN": -1.62, "PBEsol": -1.67}, "η_in_HSE06": 0.67}, {"nucleus": "¹⁷O", "count": 1, "place_Å": "1.77 -0.36 -1.02", "from_the_nearest_atom_with_the_most_spin_Å": 2.07, "neighbours": "1 Tc at 2.07 Å and 3 Zr at 2.09 to 2.25 Å", "spin_on_each_atom": {"HSE06": 0.06, "DD-PBE0": 0.063, "r²SCAN": 0.068, "PBEsol": 0.076}, "spin_in_its_sphere_in_HSE06": {"s": 0.001, "p": 0.031}, "isotropic_a_MHz": {"HSE06": -4.88, "DD-PBE0": -4.72, "r²SCAN": -7.45, "PBEsol": -3.36}, "core's_part_of_a_in_HSE06_MHz": 2.88, "axial_b_MHz": {"HSE06": 2.49, "DD-PBE0": 2.53, "r²SCAN": 2.63, "PBEsol": 2.79}, "principal_values_in_HSE06_MHz": [-8.22, -6.53, 0.11], "axis_of_b_in_HSE06": "-0.56 0.81 0.19", "quadrupole_coupling_eQVzz/h_MHz": {"HSE06": -1.76, "DD-PBE0": -1.79, "r²SCAN": -1.84, "PBEsol": -1.96}, "η_in_HSE06": 0.25}, {"nucleus": "¹⁷O", "count": 1, "place_Å": "-1.55 -0.65 1.04", "from_the_nearest_atom_with_the_most_spin_Å": 1.98, "neighbours": "1 Tc at 1.98 Å and 2 Zr at 1.99 to 2.11 Å", "spin_on_each_atom": {"HSE06": 0.103, "DD-PBE0": 0.104, "r²SCAN": 0.107, "PBEsol": 0.118}, "spin_in_its_sphere_in_HSE06": {"s": 0.001, "p": 0.046}, "isotropic_a_MHz": {"HSE06": -2.44, "DD-PBE0": -2.32, "r²SCAN": -6.82, "PBEsol": -1.07}, "core's_part_of_a_in_HSE06_MHz": 4.32, "axial_b_MHz": {"HSE06": 3.31, "DD-PBE0": 3.35, "r²SCAN": 3.45, "PBEsol": 3.58}, "principal_values_in_HSE06_MHz": [-7.63, 4.19, -3.86], "axis_of_b_in_HSE06": "0.45 0.78 -0.44", "quadrupole_coupling_eQVzz/h_MHz": {"HSE06": -1.48, "DD-PBE0": -1.48, "r²SCAN": -1.47, "PBEsol": -1.53}, "η_in_HSE06": 0.71}, {"nucleus": "⁹¹Zr", "count": 1, "place_Å": "-0.65 -1.33 2.82", "from_the_nearest_atom_with_the_most_spin_Å": 3.19, "neighbours": "7 O at 2.05 to 2.29 Å", "spin_on_each_atom": {"HSE06": 0.003, "DD-PBE0": 0.004, "r²SCAN": 0.005, "PBEsol": 0.008}, "spin_in_its_sphere_in_HSE06": {"s": 0.002, "d": 0.002}, "isotropic_a_MHz": {"HSE06": -5.96, "DD-PBE0": -6.23, "r²SCAN": -5.69, "PBEsol": -7.8}, "axial_b_MHz": {"HSE06": 0.35, "DD-PBE0": 0.35, "r²SCAN": 0.36, "PBEsol": 0.39}, "principal_values_in_HSE06_MHz": [-6.64, -5.97, -5.26], "quadrupole_coupling_eQVzz/h_MHz": {"HSE06": -26.5, "DD-PBE0": -26.4, "r²SCAN": -26.3, "PBEsol": -25.8}, "η_in_HSE06": 0.47}, {"nucleus": "⁹¹Zr", "count": 1, "place_Å": "1.98 -1.75 0.59", "from_the_nearest_atom_with_the_most_spin_Å": 2.71, "neighbours": "7 O at 2.13 to 2.30 Å and 1 Tc at 2.71 Å", "spin_on_each_atom": {"HSE06": -0.09, "DD-PBE0": -0.084, "r²SCAN": -0.081, "PBEsol": -0.052}, "spin_in_its_sphere_in_HSE06": {"s": -0.009, "p": -0.001, "d": -0.066}, "axial_b_MHz": {"HSE06": 1.73, "DD-PBE0": 1.61, "r²SCAN": 1.43, "PBEsol": 1.07}, "principal_values_in_HSE06_MHz": [-4.41, -3.42, 1.27], "axis_of_b_in_HSE06": "0.94 -0.27 0.21", "quadrupole_coupling_eQVzz/h_MHz": {"HSE06": 27.5, "DD-PBE0": 27.7, "r²SCAN": 26.3, "PBEsol": 27.9}, "η_in_HSE06": 0.7}, {"nucleus": "¹⁷O", "count": 1, "place_Å": "0.59 2.46 1.73", "from_the_nearest_atom_with_the_most_spin_Å": 3.06, "neighbours": "3 Zr at 2.06 to 2.14 Å", "spin_on_each_atom": {"HSE06": 0.011, "DD-PBE0": 0.011, "r²SCAN": 0.011, "PBEsol": 0.012}, "spin_in_its_sphere_in_HSE06": {"s": 0.001, "p": 0.004}, "isotropic_a_MHz": {"HSE06": -2.58, "DD-PBE0": -2.54, "r²SCAN": -2.78, "PBEsol": -2.28}, "core's_part_of_a_in_HSE06_MHz": 0.28, "axial_b_MHz": {"HSE06": -0.66, "DD-PBE0": -0.66, "r²SCAN": -0.68, "PBEsol": -0.62}, "principal_values_in_HSE06_MHz": [-3.9, -2.0, -1.83], "axis_of_b_in_HSE06": "0.05 0.80 0.60", "quadrupole_coupling_eQVzz/h_MHz": {"HSE06": 1.18, "DD-PBE0": 1.15, "r²SCAN": 1.08, "PBEsol": 0.95}, "η_in_HSE06": 0.51}], "agreement_between_methods": {"about": "Each is against HSE06. The overlap is 1 − Σ|s − s′|/Σ(|s| + |s′|) over all atoms, and is 1 where their spins are the same. The counts and the mean are over the shells above that have a principal value of 5 MHz or more in HSE06, and the mean is of the changes' sizes, in the principal value whose axis lies nearest to that of HSE06's largest. DD-PBE0 has nearly HSE06's share of exact exchange in this host, so their agreement is little test.", "DD-PBE0": {"overlap_of_the_atoms'_spins": 0.99, "shells_with_the_same_sign_of_a": "6 of 6", "same_strongest_shell": true, "mean_change_in_the_largest_principal_value_percent": 1}, "r²SCAN": {"overlap_of_the_atoms'_spins": 0.98, "shells_with_the_same_sign_of_a": "6 of 6", "same_strongest_shell": true, "mean_change_in_the_largest_principal_value_percent": 24}, "PBEsol": {"overlap_of_the_atoms'_spins": 0.91, "shells_with_the_same_sign_of_a": "5 of 6", "same_strongest_shell": true, "mean_change_in_the_largest_principal_value_percent": 17}}, "host_crystal": {"space_group": "P2_1/c", "primitive_cell_Å": ["5.1534 0.0000 -0.0098", "0.0000 5.2249 0.0000", "-0.8617 0.0000 5.2606"], "supercell_matrix": [[-1, -2, -1], [1, -2, 1], [-2, 1, 1]], "nearest_image_Å": 12.5}, "run_times": ["a rough start in PBEsol or PBEsol+U, an HSE06 relaxation, and the couplings in HSE06 and then in the three other methods, in VASP (144 atoms): 6,538 s on 16 vCPUs (AMD EPYC).", "a rough start in PBEsol or PBEsol+U and an HSE06 relaxation of the other state, in VASP (144 atoms): 5,188 s on 16 vCPUs (AMD EPYC)."]}